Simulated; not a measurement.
{"formula": "CaMg2MnSe4", "space_group": "I4/mmm", "property": "band gap and magnetic moments under pressure", "method": {"name": "r²SCAN, from cells of slightly less and more volume with the shape and atoms relaxed, at 0 K", "program": "dft", "known_error": "In our tests of r²SCAN on nine mostly stiff crystals without moments, the gap's dE/d ln V was on average 1.0 eV from the measured one and its dE/dP 7 meV per GPa, though a soft crystal's error per GPa can be many times that, and those tests say nothing of a magnet's slopes."}, "notes": ["The remaining notes are on the crystal's structure and ground state.", "r²SCAN can choose the wrong magnetic order, or give one to a crystal that really has none."], "caution": "Some of these results are doubtful; see the notes after them.", "values": {"gap_slope_with_pressure_meV_per_GPa": 2.9, "gap_slope_with_log_volume_eV": -0.18, "least_direct_gap_slope_with_log_volume_eV": -1.07, "log_moment_slope_with_log_volume": 0.13, "hydrostatic_bulk_modulus_GPa": 62.5}, "structure": {"cell": {"a": 5.63, "c": 11.053}, "sites": [["Ca", "2a", 0, 0, 0], ["Mg", "4d", 0, 0.5, 0.25], ["Mn", "2b", 0, 0, 0.5], ["Se", "4c", 0, 0.5, 0], ["Se", "4e", 0, 0, 0.2623]], "relaxed_in": "r²SCAN", "starting_structure": "a calculated one from the Alexandria database"}, "ground_state": {"method": "r²SCAN", "program": "dft", "energy_above_hull_meV_per_atom": 56, "band_gap_eV": 1.78, "magnetic_order": "antiferromagnetic"}, "notes_on_the_results": {"notes": ["With 2% less and more volume (steps of 0.02 in ln V), and the shape and atoms relaxed, in the same magnetic order, the pressure changes by +1.30 and −1.20 GPa, which is a bulk modulus of 62.5 GPa. Each 1% of volume changes a by 0.35% and c by 0.29%.", "The r²SCAN gap changes by +3 meV when squeezed and by −4 meV when stretched, so dE/d ln V is −0.18 eV and dE/dP is 2.9 meV per GPa.", "The least direct gap changes by +21 meV when squeezed and by −22 meV when stretched, so its dE/d ln V is −1.07 eV and its dE/dP is 17.2 meV per GPa.", "The integral of the spin density's size, which is 0.60 μB per atom, changes by −0.27% when squeezed and by +0.25% when stretched, so d ln m/d ln V is 0.13.", "A slope of under 1 eV in the volume is within the method's error, so even its sign is unsure.", "The remaining notes are on the crystal's structure and ground state.", "Without a U, the gap in r²SCAN of a compound with moments on an open d shell can be several times too narrow."]}, "run_times": {"this_property": ["r²SCAN relaxation in a fixed cell, 6 runs (16 atoms, 128 k-points, spin-polarised): from 14 s (1 step) to 22 s (2 steps) on 16 vCPUs (AMD EPYC), summing to 1.9 min.", "r²SCAN single point with band energies, 3 runs (16 atoms, 128 k-points, bands at 36 k-points, spin-polarised): 19 to 22 s each on 16 vCPUs (AMD EPYC), summing to 61 s.", "Together these used 46 vCPU-minutes."]}}